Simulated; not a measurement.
{"formula": "CdGa4As4S", "space_group": "R3m", "property": "relaxed structure and formation energy", "method": {"name": "r²SCAN", "program": "dft", "known_error": "On compounds other than oxides and halides in our tests, it missed measured formation enthalpies by 0.06 eV per atom and volumes by 1.6% on average. Its competing phases and elements may have used one too. Put on one zero, their energies agreed within 0.13 meV per atom in nine of ten, but about one magnetic run in fifty ended in another state."}, "notes": ["A learned potential took the relaxation's first steps, and DFT finished it. No distortion of lower symmetry was looked for, except any that an order of spins or orbitals brings, so the crystal may be unstable against one.", "The hull is built from a list of measured and predicted phases of these elements, in the same method. Most of those were relaxed by a learned potential and then loosely by DFT, which in a few left the potential's cell as it was.", "A label such as Ga1 counts that element's sites, in the structure's order.", "Our list of phases has no other structure of this formula, so none was compared.", "The relaxed crystal is itself among the listed phases, one from the Materials Project."], "values": {"formation_energy_eV_per_atom": -0.517, "energy_above_hull_meV_per_atom": 7, "cohesive_energy_eV_per_atom": 3.2, "band_gap_eV": 0.87, "gap_is_direct": true, "least_direct_gap_eV": 0.87, "density_g_per_cm3": 5.17, "volume_Å3_per_atom": 23.21, "magnetic_order": "none", "dimensions_of_bonding": 3, "is_polar": true, "nearest_neighbours_Å": {"Ga–S": 2.3, "Ga–As": 2.45, "Cd–S": 2.56}, "neighbours": {"Cd": "3 S at 2.56 Å and 1 As at 2.59 Å [CdS₃As tetrahedron, angles 103 to 115°]", "Ga1, Ga2 and Ga4": "4 As at 2.46 to 2.47 Å [GaAs₄ tetrahedron]", "Ga3": "1 S at 2.30 Å and 3 As at 2.45 Å [GaSAs₃ tetrahedron]", "As1": "3 Ga at 2.46 Å and 1 Cd at 2.59 Å", "As2, As3 and As4": "4 Ga at 2.45 to 2.47 Å", "S": "1 Ga at 2.30 Å and 3 Cd at 2.56 Å"}, "shortest_distances_of_other_pairs_Å": {"Ga–Ga": 4.0}, "lowest_mixture_of_other_formulas": [{"formula": "GaAs", "space_group": "F-43m", "share_of_atoms": 0.8, "formation_energy_eV_per_atom": -0.454, "structure_is_from": "the Materials Project"}, {"formula": "CdS", "space_group": "P6_3mc", "share_of_atoms": 0.2, "formation_energy_eV_per_atom": -0.81, "structure_is_from": "the Materials Project"}], "energy_above_that_mixture_meV_per_atom": 7}, "structure": {"cell": {"a": 4.02, "c": 49.762}, "sites": [["Cd", "3a", 0, 0, 0], ["Ga", "3a", 0, 0, 0.1997], ["Ga", "3a", 0, 0, 0.4016], ["Ga", "3a", 0, 0, 0.5984], ["Ga", "3a", 0, 0, 0.8006], ["As", "3a", 0, 0, 0.0521], ["As", "3a", 0, 0, 0.2492], ["As", "3a", 0, 0, 0.4512], ["As", "3a", 0, 0, 0.8502], ["S", "3a", 0, 0, 0.6447]], "relaxed_in": "r²SCAN", "before_relaxation": {"source": "a calculated one from the Materials Project", "space_group": "R3m", "cell": {"a": 4.086, "c": 50.226}, "sites": [["Cd", "3a", 0, 0, 0], ["Ga", "3a", 0, 0, 0.2], ["Ga", "3a", 0, 0, 0.4013], ["Ga", "3a", 0, 0, 0.599], ["Ga", "3a", 0, 0, 0.8005], ["As", "3a", 0, 0, 0.052], ["As", "3a", 0, 0, 0.2498], ["As", "3a", 0, 0, 0.4509], ["As", "3a", 0, 0, 0.8503], ["S", "3a", 0, 0, 0.6454]]}}, "notes_on_the_results": {"notes": ["Through its 1 As and 3 S, Cd shares corners with 6 Cd (Cd–S–Cd 103°) and 6 Ga. Through their 4 As, Ga1 and Ga4 each share corners with 12 Ga (Ga–As–Ga 109 to 110°). Through its 4 As, Ga2 shares corners with 3 Cd and 9 Ga (Ga–As–Ga 109 to 110°). Through its 3 As and 1 S, Ga3 shares corners with 3 Cd and 9 Ga (Ga–As–Ga 109 to 110°).", "The formation energy is relative to hcp Cd, α-Ga, black As (not its usual form) and orthorhombic S₈.", "No moments survive from a start with parallel spins.", "The band gap is direct, at Γ.", "At its size, the gap in r²SCAN is typically 20 to 40% too narrow, by our tests, and can be under half the real one."]}, "run_times": {"relaxation_and_ground_state": ["r²SCAN single point, 3 runs (10 atoms): from 18 s (49 k-points, spin-polarised) to 23 s (200 k-points) on 4 vCPUs (AMD EPYC), summing to 62 s.", "r²SCAN relaxation (10 atoms, 100 k-points, 4 steps): 22 s on 4 vCPUs (AMD EPYC).", "r²SCAN single point with band energies (10 atoms, 121 k-points, bands at 88 k-points): 15 s on 16 vCPUs (AMD EPYC).", "r²SCAN single point with band energies (10 atoms, 121 k-points, bands at 3 k-points): 14 s on 4 vCPUs (AMD EPYC).", "Together these used 11 vCPU-minutes."]}}